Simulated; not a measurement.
{"property": "binding energies and charge levels of a defect pair", "host": "4H-SiC", "formula": "SiC", "space_group": "P6_3mc", "defect": "N on a site of C next to an interstitial O", "symbol": "N_C–O_i", "method": "The defects' values and the gaps are calculated by DFT, and not measured. The main ones are the hybrid HSE06's, with r²SCAN's beside them where those were obtained. The program is the DFT code, a plane-wave PAW code, at 420 eV, with one mean-value k-point in each supercell. In every functional the cell is held at r²SCAN's lattice, and the host's sites and the distances between them are r²SCAN's. At each charge r²SCAN relaxed many starts in the small cell (sites, bonds made or broken, spins and random moves), and the best of those in the main cell. HSE06 then relaxed the best few at the charges that might be stable, with further starts where a carrier might settle on one atom. In the main cell the lowest states' energies add r²SCAN's change from that k-point to a 2×2×2 mesh. Charged cells have Kumagai and Oba's correction (Phys. Rev. B 89, 195205), by our own code, with the static permittivity. Band edges are the perfect crystal's in the same functional, a hybrid's from a coarse mesh plus r²SCAN's change to a fine one, and they aren't shifted to the measured gap. As a check of the size, r²SCAN's lowest structures were relaxed again in the large cell. There is no spin–orbit coupling, dispersion term or vibrational energy. Each run's spin is collinear and fixed. Open shells with no net spin were tried only on dangling bonds in a covalent crystal, or where some moments had turned over by themselves. Holes on separate anions were mostly tried only with parallel spins, so their net spin is undecided.", "known_error": "Against 60 measured levels of pairs, most of them in Si and none a deep one in an oxide, this method's HSE06 missed by 0.09 eV on average and by at most 0.42, so close levels or spins may be in the wrong order, and 14 of the 60 came out metastable or at or beyond a band's edge. Against 18 measured binding energies HSE06 missed by 0.21 eV on average and by at most 0.74, nearly always binding too strongly. Other functionals' values weren't checked against measurements. Levels in wide-gap oxides and nitrides are probably less sure, since they move with the share of exact exchange. The large cell moved about 95% of r²SCAN's levels and bindings by 0.09 eV or less, though it tends to move a layered host's further. Searching 61 defects again, with three times the random moves, found a lower state in HSE06 for 5 of them, by 0.2 to 0.5 eV, and at 7 of 183 stable charges.", "definitions": "The two parts are nearest neighbours of their kinds of site, and an interstitial lies beside its partner or on an atom beside it. A binding energy is the separate parts' energy less the pair's, so it's positive where they attract. At a fixed charge the parts share it in the cheapest way that their counted states allow, which may leave a hole (h⁺) or an electron (e⁻) to the crystal. At a given Fermi level each has its own stable charge, and electrons come and go at that level. A neutral defect is the lowest of its neutral state and its charged ones with their carriers given to the crystal, at the band's edge or self-trapped. Each charge has the lowest sites, shape and spin that were found for it, so a level may join states on unlike sites. Levels are thermodynamic. Stable charges, structures and unlabelled values are HSE06's. A level at or just beyond an edge is of a localised state, and may lie inside the real gap, above all where HSE06's is too narrow. Another functional's values are for the same charges, from its own valence band, and may lie outside its own gap. They're left out where no such state was obtained in it, or its lowest isn't counted. A state isn't counted if a carrier has over 30% of its weight spread on the far half of the atoms, so shallow, hydrogen-like levels are missing, and such a donor or acceptor shows as charged across the gap. Nor is one in which the host breaks down at an extreme charge, by joining its anions with more holes than the parts bring or by further atoms leaving their sites, though most that have a milder charge's shape do count, as do most pairs with v_O at +2. Such states weren't searched in full. A state's energy is its cell's less the perfect cell's, with its electrons exchanged at the valence band's top and no reservoir for its atoms. Its nearest atoms are in Å from its middle. An atom's moment is the spin in its share of the cell, which can be a neighbour's dangling bond's. A small v is a vacancy.", "notes_with_values_in_HSE06_unless_they_name_another_method": [], "band_gap_eV": {"HSE06": 3.14, "r2SCAN": 2.6}, "binding_energies": {"at_fixed_charge": [{"reaction": "N_C(+1) + O_i(0) → N_C–O_i(+1)", "binding_eV": {"HSE06": 0.38, "r2SCAN": 0.38, "r2SCAN_in_the_large_cell": 0.4}}, {"reaction": "N_C(+1) + O_i(-2) → N_C–O_i(-1)", "binding_eV": {"HSE06": 1.58, "r2SCAN": 1.58, "r2SCAN_in_the_large_cell": 1.57}}], "by_fermi_level_in_HSE06": [{"fermi_level": "the valence band's top", "reaction": "N_C(+1) + O_i(+1) + e⁻ → N_C–O_i(+1)", "binding_eV": {"HSE06": 0.01}}, {"fermi_level": "mid-gap", "reaction": "N_C(+1) + O_i(0) → N_C–O_i(+1)", "binding_eV": {"HSE06": 0.38}}, {"fermi_level": "the conduction band's bottom", "reaction": "N_C(+1) + O_i(-2) → N_C–O_i(-1)", "binding_eV": {"HSE06": 1.58}}], "between_neutral_defects_in_HSE06": {"binding_eV": {"HSE06": 0.82}, "with_their_carriers_in_the_crystal": ["N_C(+1)"]}}, "stable_charges_in_HSE06": [1, -1], "charge_transition_levels": [{"transition": "(+1/-1)", "above_valence_band_eV": {"HSE06": 1.89, "r2SCAN": 1.41, "r2SCAN_in_the_large_cell": 1.43}, "below_conduction_band_in_HSE06_eV": 1.25}], "levels_of_metastable_charges_between": [{"transition": "(+1/0)", "above_valence_band_eV": {"HSE06": 2.71, "r2SCAN": 2.2}, "below_conduction_band_in_HSE06_eV": 0.43}, {"transition": "(0/-1)", "above_valence_band_eV": {"HSE06": 1.08, "r2SCAN": 0.63}, "below_conduction_band_in_HSE06_eV": 2.06}], "parts_alone": {"N_C": {"stable_charges_in_HSE06": [1], "charge_transition_levels": []}, "O_i": {"stable_charges_in_HSE06": [1, 0, -2], "charge_transition_levels": [{"transition": "(+1/0)", "above_valence_band_eV": {"HSE06": 0.37, "r2SCAN": 0.06, "r2SCAN_in_the_large_cell": 0.1}, "below_conduction_band_in_HSE06_eV": 2.77}, {"transition": "(0/-2)", "above_valence_band_eV": {"HSE06": 2.49, "r2SCAN": 2.01, "r2SCAN_in_the_large_cell": 2.01}, "below_conduction_band_in_HSE06_eV": 0.65}], "levels_of_metastable_charges_between": [{"transition": "(-1/-2)", "above_valence_band_eV": {"HSE06": 1.64, "r2SCAN": 1.19}, "below_conduction_band_in_HSE06_eV": 1.5}]}}, "states": [{"method": "HSE06, with r²SCAN's change to the finer mesh in its energy", "charge": 1, "stable_for_fermi_levels_eV": [0.0, 1.89], "net_spin_μB": 0, "structure": "One N lies on a 4-fold site of C, with 4 Si at 1.83 to 2.02 Å and 1 O at 2.26 Å. One O lies between the sites, with 1 C at 1.41 Å and 1 Si at 1.59 Å. Those two atoms are 2.25 Å apart. Of the host's other atoms, these have drawn apart: Si–C from 1.89 to 2.75 Å.", "energy_eV": {"HSE06": -699.425}, "of_which_Kumagai_Oba_correction_eV": 0.224, "nearest_atoms": ["N 0.60 0.35 0.89", "O -0.60 -0.35 -0.89", "C -1.49 -0.86 -1.86", "Si 0.77 0.44 -0.98", "Si 0.45 2.08 1.44", "Si 2.03 -0.65 1.45", "Si -1.11 -0.64 1.26", "Si -1.25 -2.58 -1.18", "Si -2.86 0.20 -1.18"], "next_state_found": {"method": "HSE06, with r²SCAN's change to the finer mesh in its energy", "higher_by_eV": {"HSE06": 0.07}, "net_spin_μB": 0, "structure": "One O lies between the sites, with 1 C at 1.40 Å and 2 Si at 1.58 to 2.06 Å. One N lies on a 4-fold site of C, with 4 Si at 1.82 to 1.93 Å and 1 O at 2.28 Å. Those two atoms are 2.28 Å apart. Of the host's other atoms, these have drawn apart: Si–C from 1.89 to 2.76 Å."}}, {"method": "HSE06, with r²SCAN's change to the finer mesh in its energy", "charge": 0, "stable_for_fermi_levels_eV": null, "net_spin_μB": 1, "structure": "One O lies between the sites, with 1 C at 1.41 Å and 2 Si at 1.62 to 2.07 Å. One N lies on a 4-fold site of C, with 4 Si at 1.81 to 1.94 Å and 1 O at 2.26 Å. Those two atoms are 2.26 Å apart. Of the host's other atoms, these have drawn apart: Si–C from 1.89 to 2.80 Å. Its largest moments, in μB, are 0.27 on Si.", "energy_eV": {"HSE06": -696.718}, "of_which_Kumagai_Oba_correction_eV": 0}, {"method": "HSE06, with r²SCAN's change to the finer mesh in its energy", "charge": -1, "stable_for_fermi_levels_eV": [1.89, 3.14], "net_spin_μB": 0, "structure": "One O lies between the sites, with 3 Si at 1.68 to 1.77 Å. One N lies on a 4-fold site of C, with 4 Si at 1.76 to 2.06 Å and 1 O at 2.23 Å. Those two atoms are 2.23 Å apart.", "energy_eV": {"HSE06": -695.638}, "of_which_Kumagai_Oba_correction_eV": 0.109, "nearest_atoms": ["O -0.83 0.47 0.57", "N 0.83 -0.47 -0.57", "Si 0.53 1.40 0.22", "Si -0.95 -1.17 0.22", "Si 2.22 -1.28 0.15", "Si -2.33 1.34 0.19", "Si 0.68 -0.39 -2.35", "C -0.90 2.46 -0.52", "C -2.58 -0.45 -0.52", "C -0.90 -1.33 2.13", "C 0.70 1.45 2.13", "C -2.47 1.43 2.12"]}], "search": {"charges_tried": [-3, -2, -1, 0, 1, 2, 3], "r2SCAN_relaxations_in_the_small_cell": 473, "r2SCAN_relaxations_in_the_main_cell": 29, "HSE06_relaxations": 10}, "host_crystal": {"lattice": "relaxed in r²SCAN", "primitive_cell_Å": ["3.0775 0.0000 0.0000", "-1.5388 2.6652 0.0000", "0.0000 0.0000 10.0765"], "atoms_Å": ["Si 0.0000 0.0000 10.0762", "Si 0.0000 0.0000 5.0380", "Si 0.0000 1.7768 2.5194", "Si 1.5388 0.8884 7.5577", "C 0.0000 0.0000 1.8885", "C 0.0000 0.0000 6.9268", "C 0.0000 1.7768 4.4143", "C 1.5388 0.8884 9.4526"], "static_permittivity_in_r2SCAN_xx_yy_zz": [9.7, 9.7, 10.4], "supercells": {"small": {"atoms": 96, "nearest_image_Å": 10.7}, "main": {"atoms": 160, "nearest_image_Å": 12.3, "matrix": [[0, 4, 0], [2, -1, -1], [-5, -2, 0]], "k_point": [0.188, 0.145, 0.25]}, "large": {"atoms": 320, "nearest_image_Å": 15.9}}}, "run_times": ["search of many r²SCAN relaxations, four at a time, in the small cell, 12 runs (96 to 97 atoms): 589 to 1,405 s each on 16 vCPUs (AMD EPYC, Intel Xeon).", "r²SCAN relaxation, in the main cell, 30 runs: 28 to 139 s each on 8 vCPUs (AMD EPYC).", "HSE06 band edges, in the primitive cell (8 atoms): 8 s on 32 vCPUs (AMD EPYC).", "r²SCAN band edges, in the primitive cell, 2 runs (8 atoms): 6 to 10 s each on 32 vCPUs (AMD EPYC).", "HSE06 relaxation, in the main cell, 11 runs: 5 to 11 s each on one H100.", "r²SCAN single point, in the main cell on 2×2×2 k-points, 18 runs: 31 to 82 s each on 16 vCPUs (AMD EPYC).", "r²SCAN single point, in the main cell, 7 runs: 21 to 47 s each on 8 vCPUs (AMD EPYC).", "r²SCAN relaxation, in the large cell: 31 s on 32 vCPUs (AMD EPYC).", "r²SCAN relaxation, in the large cell, 2 runs: 4 to 5 s each on one H100."]}